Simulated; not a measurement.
{"formula": "Ca2AgBi", "space_group": "P4/mmm", "property": "band gap", "method": {"name": "HSE06, without phonons or spin–orbit coupling, but for the values that name the coupling", "program": "dft", "known_error": "In our tests HSE06 closed several narrow gaps, of up to 0.3 eV, and an optical one of 0.75 eV. A zero can also be false where the real crystal has a lower symmetry."}, "caution": "The crystal's structure or ground state is in some doubt; see the notes after the results.", "values": {"band_gap_eV": 0.0, "band_gap_with_spin_orbit_eV": 0.0}, "structure": {"cell": {"a": 5.179, "c": 4.054}, "sites": [["Ca", "2e", 0, 0.5, 0.5], ["Ag", "1a", 0, 0, 0], ["Bi", "1c", 0.5, 0.5, 0]], "relaxed_in": "r²SCAN+rVV10", "starting_structure": "a calculated one from the Alexandria database"}, "ground_state": {"method": "r²SCAN+rVV10", "program": "dft", "energy_above_hull_meV_per_atom": 128, "band_gap_eV": 0.0, "band_gap_with_spin_orbit_eV": 0.0, "magnetic_order": "none"}, "notes_on_the_results": {"notes": ["When HSE06 is made self-consistent with spin–orbit coupling, there is still no gap.", "The remaining notes are on the crystal's structure and ground state.", "Another structure of this formula, one from the Materials Project in space group Fm-3m, lies 34 meV per atom below the crystal."]}, "run_times": {"this_property": ["HSE06 single point with band energies (4 atoms, 128 k-points, bands at 3 k-points): 14 s on 16 vCPUs (AMD EPYC).", "r²SCAN+SOC single point with band energies (4 atoms, 250 k-points, with a search for the band edges over many further k-points): 6 s on 16 vCPUs (AMD EPYC).", "HSE06+SOC single point with band energies (4 atoms, 128 k-points, bands at 1 k-point): 40 s on 16 vCPUs (AMD EPYC).", "r²SCAN single point, 2 runs (4 atoms): 6 s (96 k-points) and 18 s (1,936 k-points) on 4 vCPUs (AMD EPYC).", "r²SCAN single point with band energies (4 atoms, 384 k-points, bands at 198 k-points): 9 s on 4 vCPUs (AMD EPYC).", "Together these used 18 vCPU-minutes."]}}